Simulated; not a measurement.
{"formula": "LuAlO3", "space_group": "Imma", "property": "surface energy and band edges", "of": {"face": "(1 3 0)", "termination": "half a plane of LuO, with O at 0.37 Å beneath it as cut"}, "method": {"name": "r²SCAN on a slab, with HSE06 for the band edges that are marked so", "program": "dft", "known_error": "In our tests on ten faces, ionisation energies were on average 0.4 eV off in HSE06 and 0.8 in r²SCAN, and up to 1.1 and 1.7 too low (MgO), and seven faces' affinities 0.3 and 0.4 eV off on average, and up to 0.9 and 1.2; the surface energy is untested."}, "notes": ["The band edges are the crystal's own, and leave out the face's states in the gap.", "The cut leaves half of one plane on each side, and a face that ends in a whole plane can have very different values.", "The cut breaks 13.5 Lu–O (2.27 to 2.66 Å) and 11.2 Al–O (1.87 to 1.92 Å) bonds per nm², for the two new faces together.", "The slab is bare and stoichiometric. A learned potential (PET-OMat) chose its cut and starting positions, from which r²SCAN relaxed it, with its middle held. A reconstruction may have been missed.", "The remaining notes are on the crystal's structure and ground state.", "The gap in r²SCAN is typically 20 to 30% too narrow, by our tests."], "caution": "Some of these results are doubtful; see the notes after them.", "structure": {"cell": {"a": 5.167, "b": 7.413, "c": 5.179}, "sites": [["Lu", "4e", 0, 0.25, 0.48], ["Al", "4a", 0, 0, 0], ["O", "4e", 0, 0.25, 0.8997], ["O", "8g", 0.25, 0.0557, 0.25]], "relaxed_in": "r²SCAN", "starting_structure": "a guess, made by putting other elements into another crystal's structure, and relaxing or resizing it with learned potentials", "slab": {"atoms": 160, "thickness_A": 17.8, "surface_cell": {"a": 5.18, "b": 17.18, "gamma": 90.0}}}, "values": {"surface_energy_J_per_m2": null, "ionisation_energy_eV": 6.17, "electron_affinity_eV": 0.95, "ionisation_energy_hse06_eV": 6.84, "electron_affinity_hse06_eV": 0.55, "gap_at_face_eV": 4.46, "empty_surface_states_below_conduction_bottom_eV": 0.75, "tensile_surface_stress_averaged_over_directions_N_per_m": 1.1, "outer_atoms_move_out_from_slab_middle_A": {"Lu": -0.4, "O": -0.11}}, "ground_state": {"method": "r²SCAN", "program": "dft", "energy_above_hull_meV_per_atom": 57, "magnetic_order": "none"}, "notes_on_the_results": {"notes": ["Relaxed in a learned potential, the crystal would itself distort in this face's cell. That may have lowered the surface energy by up to 0.41 J/m², so it isn't given as a value. The slab's free planes may have distorted too, so its other values are less sure.", "Another cut of this face gives 1.62 J/m², as the mean of its two sides.", "The remaining notes are on the crystal's structure and ground state.", "Another structure of this formula, one from the Materials Project in space group Pnma, lies 50 meV per atom below the crystal."]}, "run_times": {"this_property": ["The learned potential PET-OMat, first guess at the structure, which DFT may not use (10 atoms): 10 s on 4 vCPUs (AMD EPYC).", "The learned potential PET-OMat, screening and relaxations of candidate slabs, 4 runs (at most 128 atoms): from 71 s (1 face) to 5.8 min (12 faces) on 16 vCPUs, summing to 12 min.", "r²SCAN relaxation in a fixed cell, 6 runs (cell with vacuum): from 15 s (40 atoms, 12 k-points, 5 steps) to 2.9 min (100 atoms, 4 k-points, 7 steps) on 16 vCPUs, summing to 8.4 min.", "r²SCAN single point, 19 runs: from 14 s (20 atoms, 88 k-points) to 16 min (100 atoms, 66 k-points, cell with vacuum) on 16 vCPUs, summing to 53 min.", "r²SCAN single point, 6 runs: from 11 s (10 atoms, 132 k-points) to 34 s (10 atoms, 120 k-points) on 4 vCPUs (Intel Xeon), summing to 2.0 min.", "r²SCAN single point with band energies, 3 runs (cell with vacuum): from 45 s (60 atoms, 12 k-points, bands at 29 k-points) to 4.4 min (160 atoms, 8 k-points, bands at 18 k-points) on 16 vCPUs (AMD EPYC), summing to 8.4 min.", "r²SCAN single point with band energies, 2 runs (10 atoms, bands at 1 k-point): 6 s (48 k-points) and 10 s (4×4×4 k-mesh) on 4 vCPUs (Intel Xeon).", "HSE06 single point with band energies (10 atoms, 48 k-points, bands at 1 k-point): 12 s on 16 vCPUs (Intel Xeon).", "HSE06 single point, 3 runs (cell with vacuum): from 44 s (40 atoms, 6 k-points) to 3.6 min (100 atoms, 4 k-points) on 16 vCPUs, summing to 7.1 min.", "Together these used 24 vCPU-hours.", "These runs were for 6 cuts of its faces together."]}}